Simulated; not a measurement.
{"formula": "GaTa4Te4Se4", "space_group": "F-43m", "property": "Bader charges", "method": {"name": "r²SCAN+rVV10, with Bader's analysis of the density", "program": "our DFT code", "known_error": "In our tests on over 100 crystals, our DFT code's and VASP's mean charges of an element differed by 0.01 e in the median, and by about 0.3 e at most, in perchlorates, where our DFT code's match a calculation with all the electrons."}, "notes": ["A Bader charge is not an oxidation state: in a salt it's usually smaller, and in an alloy it also counts how the atoms share the space.", "Our own script averages the atoms' charges, and gives any maximum of the density on a bond between two like atoms of a non-metal or metalloid to those atoms.", "Electrons between the atoms, as in an electride, count as an atom's unless the density has a maximum there.", "The values leave out spin–orbit coupling."], "caution": "The crystal's structure or ground state is in some doubt; see the notes after the results.", "values": {"mean_charges_e": {"Ga": 0.67, "Ta": 1.38, "Te": -0.67, "Se": -0.87}, "mean_basin_volumes_Å3": {"Ga": 17.3, "Ta": 15.1, "Te": 32.6, "Se": 28.8}}, "structure": {"cell": {"a": 10.897}, "sites": [["Ga", "4a", 0, 0, 0], ["Ta", "16e", 0.4025, 0.4025, 0.4025], ["Te", "16e", 0.136, 0.136, 0.136], ["Se", "16e", 0.6311, 0.6311, 0.6311]], "relaxed_in": "r²SCAN+rVV10", "starting_structure": "a calculated one from the Materials Project"}, "ground_state": {"method": "r²SCAN+rVV10", "program": "our DFT code", "energy_above_hull_meV_per_atom": 0, "magnetic_order": "ferromagnetic", "kind_of_order_is_decided_in_this_method": false}, "notes_on_the_results": {"notes": ["The remaining notes are on the crystal's structure and ground state.", "The magnetic order is undecided, since no order with opposed spins was tried. DFT often gives a metal weak moments that the real one lacks, so this one's may not be real.", "The ground state's Fermi level lies about 0.3 eV above a gap of about 0.4 eV, with 1 electron between them for every 13 atoms."]}, "run_times": {"this_property": ["Our DFT code, r²SCAN+rVV10 single point with Bader charges (13 atoms, 7×7×7 k-mesh, spin-polarised): 39 s on 16 vCPUs (AMD EPYC)."]}}